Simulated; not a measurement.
{"formula": "CaCrF6", "space_group": "R-3", "property": "surface energy and band edges", "of": {"face": "(1 0 -1 1)", "termination": "half a plane of Ca, with F at 0.67 Å beneath it as cut"}, "method": {"name": "r²SCAN+U (U = 1 eV on Cr) on a slab", "program": "dft"}, "notes": ["The cut leaves half of one plane on each side, and a face that ends in a whole plane can have very different values.", "The cut breaks 11.4 Ca–F (2.26 Å) bonds per nm², for the two new faces together.", "In the slab, the orbitals that have a U started from the crystal's own filling. The free atoms were slightly shaken. The outer ions' other fillings weren't searched, and one may lie lower.", "The slab is bare and stoichiometric. A learned potential (PET-OMat) chose its cut and starting positions, from which r²SCAN+U relaxed it, with its middle held.", "The remaining notes are on the crystal's structure and ground state.", "In our tests on five chlorides and bromides, the gap in r²SCAN with a U was up to 1.5 eV too narrow. We have tested no fluoride, whose gap may be several eV too narrow.", "r²SCAN+U can choose the wrong magnetic order, or give one to a crystal that really has none."], "caution": "The crystal's structure or ground state is in some doubt; see the notes after the results.", "structure": {"cell": {"a": 5.273, "c": 14.243}, "sites": [["Ca", "3a", 0, 0, 0], ["Cr", "3b", 0, 0, 0.5], ["F", "18f", -0.019, 0.2718, 0.4255]], "relaxed_in": "r²SCAN+U (U = 1 eV on Cr)", "starting_structure": "a measured one from the Crystallography Open Database", "slab": {"atoms": 48, "thickness_A": 13.0, "surface_cell": {"a": 5.64, "b": 9.35, "gamma": 94.4}}}, "values": {"surface_energy_J_per_m2": null, "ionisation_energy_eV": null, "electron_affinity_eV": null}, "ground_state": {"method": "r²SCAN+U", "program": "dft", "energy_above_hull_meV_per_atom": 0, "magnetic_order": "ferromagnetic", "kind_of_order_is_decided_in_this_method": false}, "notes_on_the_results": {"notes": ["The slab, or the cell that it's set against, may not have kept the crystal's state of spins and orbitals, since the slab has under a quarter of that cell's gap. More than 3.5 Å below the face, neighbouring atoms move 1.2 Å against each other as the slab relaxes, so it may no longer be a piece of this crystal. So its figures are unreliable, and none is given as a value.", "The remaining notes are on the crystal's structure and ground state.", "The magnetic order is undecided, since the lowest states are too close to rank with confidence.", "The gap depends on the order: in r²SCAN+U and on the same k-points, another state, with opposed spins and no net moment, has a gap that is 0.10 eV wider."], "on_the_method": {"known_error": "None applies, since it gives no value."}}, "run_times": {"this_property": ["The learned potential PET-OMat, first guess at the structure, which DFT may not use (8 atoms): 9 s on 4 vCPUs (AMD EPYC).", "The learned potential PET-OMat, screening and relaxations of candidate slabs, 3 runs (at most 96 atoms): from 84 s (1 face) to 7.4 min (13 faces) on 16 vCPUs (AMD EPYC), summing to 11 min.", "r²SCAN+U relaxation in a fixed cell, 11 runs (spin-polarised): from 19 s (8 atoms, 112 k-points, 6 steps) to 6.9 min (80 atoms, 15 k-points, cell with vacuum, 7 steps) on 16 vCPUs (AMD EPYC), summing to 25 min.", "r²SCAN+U single point, 2 runs (8 atoms, spin-polarised): 14 s (112 k-points) and 30 s (270 k-points) on 4 vCPUs (AMD EPYC).", "r²SCAN+U single point, 11 runs (spin-polarised): from 11 s (16 atoms, 72 k-points) to 5.5 min (48 atoms, 60 k-points, cell with vacuum) on 16 vCPUs (AMD EPYC), summing to 20 min.", "r²SCAN+U single point with band energies, 2 runs (spin-polarised, cell with vacuum): 2.8 min (40 atoms, 30 k-points, bands at 38 k-points) and 6.9 min (80 atoms, 24 k-points, bands at 22 k-points) on 16 vCPUs (AMD EPYC).", "r²SCAN+U single point with band energies (8 atoms, 4×4×4 k-mesh, bands at 1 k-point, spin-polarised): 9 s on 4 vCPUs (AMD EPYC).", "HSE06 single point (8 atoms, 4×4×4 k-mesh, spin-polarised): 12 s on 16 vCPUs (Intel Xeon).", "HSE06 single point, 2 runs (spin-polarised, cell with vacuum): 65 min (24 atoms, 12 k-points) and 4.0 h (48 atoms, 8 k-points) on 16 vCPUs (AMD EPYC).", "Together these used 98 vCPU-hours.", "These runs were for 3 cuts of its faces together."]}}